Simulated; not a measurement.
{"formula": "Cs2MnNpO6", "space_group": "I4/mmm", "property": "electric field gradients and quadrupole couplings", "method": {"name": "r²SCAN+U (U = 1.7 eV on Mn and 1 eV on Np)", "program": "dft", "known_error": "In our tests on 74 crystals, none a known magnet or with a U, 83 quadrupole couplings lay typically 10% from the measured ones, but small ones can be far off, and in four salts with nearly degenerate d orbitals Fe's Mössbauer splittings were mostly 1.6 to 3 times too large."}, "notes": ["The gradients are for atoms at rest. Vzz is the tensor's principal value of largest size. A coupling is the size of eQVzz/h, for the isotope's tabulated quadrupole moment Q (Stone, IAEA, INDC(NDS)-0833, 2021). A site's number counts its element's sites in the structure's order.", "Spin–orbit coupling is left out, which can move the gradients at and beside Np. In our tests it moved some heavy elements' by next to nothing, and Bi's in Bi₂Se₃ by over half.", "The gradients are those of the magnetic state, whose order, uneven filling of the orbitals or slight distortion can give a site a gradient or an asymmetry that the structure's symmetry forbids. Where it makes a site's atoms differ, the largest is given. An NQR line leaves out the hyperfine field of that order, which would split it.", "The remaining notes are on the crystal's structure and ground state.", "In our tests on oxides, the gap in r²SCAN with a U missed measured ones by 0.5 eV on average, and was about as often too wide as too narrow.", "With spin–orbit coupling a gap in r²SCAN+U is usually too narrow, so it needn't be nearer the real one than the gap without.", "r²SCAN+U can choose the wrong magnetic order, or give one to a crystal that really has none."], "caution": "The crystal's structure or ground state is in some doubt; see the notes after the results.", "structure": {"cell": {"a": 5.669, "c": 10.88}, "sites": [["Cs", "4d", 0, 0.5, 0.25], ["Mn", "2a", 0, 0, 0], ["Np", "2b", 0, 0, 0.5], ["O", "4e", 0, 0, 0.3294], ["O", "8h", 0.2362, 0.2362, 0]], "relaxed_in": "r²SCAN+U (U = 1.7 eV on Mn and 1 eV on Np)", "starting_structure": "a calculated one from the Alexandria database"}, "values": {"sites": {"Cs": {"Vzz_1e21_V_per_m2": -3.99, "asymmetry": 0.0, "isotope": "133Cs", "quadrupole_coupling_size_MHz": 0.331, "highest_NQR_line_MHz": 0.071}, "Mn": {"Vzz_1e21_V_per_m2": 10.8, "asymmetry": 0.0, "Vzz_axis": "along c", "isotope": "55Mn", "quadrupole_coupling_size_MHz": 85.9, "highest_NQR_line_MHz": 25.8}, "Np": {"Vzz_1e21_V_per_m2": null}, "O1": {"Vzz_1e21_V_per_m2": 4.8, "asymmetry": 0.0, "isotope": "17O", "quadrupole_coupling_size_MHz": 2.97, "highest_NQR_line_MHz": 0.891}, "O2": {"Vzz_1e21_V_per_m2": 6.18, "asymmetry": 0.29, "isotope": "17O", "quadrupole_coupling_size_MHz": 3.82, "highest_NQR_line_MHz": 1.13}}}, "ground_state": {"method": "r²SCAN+U", "program": "dft", "energy_above_hull_meV_per_atom": 169, "magnetic_order": "antiferromagnetic"}, "notes_on_the_results": {"notes": ["In 10²¹ V/m², Vzz comes out as +92.9 (asymmetry 0.00) at Np. That isn't given as a value, since the f shell may be partly filled, and this calculation can't be relied on for which of its orbitals are filled.", "By Löwdin's projections, Mn's d orbitals hold 5.05 electrons, and dxy + dx²−y² − (dxz + dyz)/2 − dz² is −0.23, with z along the axis of Vzz. These counts move charge from anions to cations, so they compare only between sites with like neighbours, and to about 0.03 electron. A positive imbalance makes Vzz more positive, but uneven p orbitals, which aren't counted, often outweigh it.", "The remaining notes are on the crystal's structure and ground state.", "The electrons with a U may settle in several states, and this is the lowest that a search found in this cell."]}, "run_times": {"this_property": ["r²SCAN+U single point with electric field gradients (20 atoms, 128 k-points, spin-polarised): 30 s on 16 vCPUs (Intel Xeon).", "r²SCAN+U single point (20 atoms, 128 k-points, spin-polarised): 14 s on 16 vCPUs (AMD EPYC).", "Together these used 12 vCPU-minutes."]}}